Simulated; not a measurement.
{"series": "Wurtzites with 6 Si on cation sites and 2 cation vacancies, in a cell of 48 formula units, stress-free", "what_changes": "the host", "about": "These values are gathered from the members' own records, and the series may have further members that aren't given here. A pair of members is compared in the methods that have both. The methods disagree on it if two put it in opposite orders, each by more than any stated margin, and it's otherwise too close to tell if one is within that margin. Signs are counted likewise. A percentage is null where the mean size is within the margin. Agreement between methods doesn't show that they're right.", "quantities": [{"quantity": "the rock salt phase's energy over the wurtzite phase's, in meV per formula unit", "methods_and_checks": ["DFT, from structures that the learned potential PET-MAD proposed. Each semilocal functional has its own relaxations, and any other method is a single point on those of r²SCAN+rVV10. Rock salt's cations are always quasi-random. The nearest checks against measurements follow, for r²SCAN+rVV10. The dopant's share past which rock salt is lower than wurtzite, against where it first appears in films: 33% off on 4 values (mark 25%). This missed our marks. It's 49% against 35 to 40% in AlScN, 37% against 58% in ZnMgO, and 19% against 30% in AlCrN."], "members": [{"member": "AlN", "r²SCAN+rVV10": 319.5, "r²SCAN": 360.7, "PBEsol": 219.5, "LDA": 204.0, "HSE06": 308.3}, {"member": "GaN", "r²SCAN+rVV10": 791.1, "r²SCAN": 841.2, "PBEsol": 735.5, "LDA": 749.5, "HSE06": 838.8}, {"member": "Al0.75Sc0.25N", "r²SCAN+rVV10": 197.6, "r²SCAN": 240.5, "PBEsol": 114.0, "LDA": 92.7, "HSE06": 204.3}, {"member": "Al0.67Sc0.33N", "r²SCAN+rVV10": 159.8, "r²SCAN": 204.3, "PBEsol": 80.6, "LDA": 56.8, "HSE06": 170.1}], "agreement": {"margin": 2.0, "all methods": {"on_each_member's_sign": {"agree": 4, "disagree": 0}, "on_each_pair's_order": {"agree": 6, "disagree": 0}}, "r²SCAN against r²SCAN+rVV10": {"on_each_member's_sign": {"agree": 4, "disagree": 0}, "on_each_pair's_order": {"agree": 6, "disagree": 0}, "mean_difference": 44.7, "mean_absolute_difference_as_percent_of_the_mean_size": 12.2, "mean_absolute_difference_in_changes_between_members_as_percent_of_their_mean_size": 1.4}, "PBEsol against r²SCAN+rVV10": {"on_each_member's_sign": {"agree": 4, "disagree": 0}, "on_each_pair's_order": {"agree": 6, "disagree": 0}, "mean_difference": -79.6, "mean_absolute_difference_as_percent_of_the_mean_size": 21.7, "mean_absolute_difference_in_changes_between_members_as_percent_of_their_mean_size": 6.8}, "LDA against r²SCAN+rVV10": {"on_each_member's_sign": {"agree": 4, "disagree": 0}, "on_each_pair's_order": {"agree": 6, "disagree": 0}, "mean_difference": -91.2, "mean_absolute_difference_as_percent_of_the_mean_size": 24.9, "mean_absolute_difference_in_changes_between_members_as_percent_of_their_mean_size": 11.1}, "HSE06 against r²SCAN+rVV10": {"on_each_member's_sign": {"agree": 4, "disagree": 0}, "on_each_pair's_order": {"agree": 6, "disagree": 0}, "mean_difference": 13.4, "mean_absolute_difference_as_percent_of_the_mean_size": 5.2, "mean_absolute_difference_in_changes_between_members_as_percent_of_their_mean_size": 8.9}}}, {"quantity": "the wurtzite phase's gap, in eV", "methods_and_checks": ["DFT, from structures that the learned potential PET-MAD proposed. Each semilocal functional has its own relaxations, and any other method is a single point on those of r²SCAN+rVV10. The gap counts a defect's level. The nearest checks against measurements follow. The HSE06 gap, against AlScN, AlBN, AlYN and ZnMgO films: 12% off on 13 values (mark 10%); the changes are 39% off; 7 of 8 go the right way. This missed our marks."], "members": [{"member": "AlN", "r²SCAN+rVV10": 3.4, "r²SCAN": 3.4, "PBEsol": 2.74, "LDA": 3.0, "HSE06": 4.19}, {"member": "GaN", "r²SCAN+rVV10": 1.63, "r²SCAN": 1.62, "PBEsol": 1.17, "LDA": 1.37, "HSE06": 2.56}, {"member": "Al0.75Sc0.25N", "r²SCAN+rVV10": 2.88, "r²SCAN": 2.9, "PBEsol": 2.47, "LDA": 2.43, "HSE06": 3.74}, {"member": "Al0.67Sc0.33N", "r²SCAN+rVV10": 2.7, "r²SCAN": 2.73, "PBEsol": 2.33, "LDA": 2.31, "HSE06": 3.53}], "agreement": {"margin": 0.03, "all methods": {"on_each_member's_sign": {"agree": 4, "disagree": 0}, "on_each_pair's_order": {"agree": 6, "disagree": 0}}, "r²SCAN against r²SCAN+rVV10": {"on_each_member's_sign": {"agree": 4, "disagree": 0}, "on_each_pair's_order": {"agree": 6, "disagree": 0}, "mean_difference": 0.01, "mean_absolute_difference_as_percent_of_the_mean_size": 0.6, "mean_absolute_difference_in_changes_between_members_as_percent_of_their_mean_size": 2.6}, "PBEsol against r²SCAN+rVV10": {"on_each_member's_sign": {"agree": 4, "disagree": 0}, "on_each_pair's_order": {"agree": 6, "disagree": 0}, "mean_difference": -0.475, "mean_absolute_difference_as_percent_of_the_mean_size": 17.9, "mean_absolute_difference_in_changes_between_members_as_percent_of_their_mean_size": 16.8}, "LDA against r²SCAN+rVV10": {"on_each_member's_sign": {"agree": 4, "disagree": 0}, "on_each_pair's_order": {"agree": 6, "disagree": 0}, "mean_difference": -0.375, "mean_absolute_difference_as_percent_of_the_mean_size": 14.1, "mean_absolute_difference_in_changes_between_members_as_percent_of_their_mean_size": 10.6}, "HSE06 against r²SCAN+rVV10": {"on_each_member's_sign": {"agree": 4, "disagree": 0}, "on_each_pair's_order": {"agree": 6, "disagree": 0}, "mean_difference": 0.853, "mean_absolute_difference_as_percent_of_the_mean_size": 32.1, "mean_absolute_difference_in_changes_between_members_as_percent_of_their_mean_size": 8.2}}}, {"quantity": "the barrier to uniform reversal by the layered hexagonal structure, in meV per formula unit", "methods_and_checks": ["DFT, from structures that the learned potential PET-MAD proposed. Each semilocal functional has its own relaxations, and any other method is a single point on those of r²SCAN+rVV10. A barrier is its top over the starting state, so it leaves out the larger climb from any lower structure on the way. Barriers have no measured values. The nearest checks against measurements follow, for r²SCAN+rVV10. The steepest slope of a uniform reversal's energy against its polarisation, in stress-free cells, against alloy films' coercive fields: 4.0 times as large on 9 values (mark 50%). This missed our marks. In clamped AlScN it's 6 times. Films switch by nuclei and moving walls. That slope's relative changes, against those of coercive fields: the changes are 39% off; 12 of 14 go the right way. This met our marks."], "members": [{"member": "AlN", "r²SCAN+rVV10": 222.6, "r²SCAN": 232.5, "PBEsol": 186.4, "LDA": 183.7, "HSE06": 219.6}, {"member": "GaN", "r²SCAN+rVV10": 434.5, "r²SCAN": 439.0, "PBEsol": 409.1, "LDA": 422.9, "HSE06": 434.2}, {"member": "Al0.75Sc0.25N", "note": "Its own record lists a doubt. On the route by the layered hexagonal structure, in LDA, an atom ends on another site than its own, as when it fills a vacancy. That hop is part of the route's energies and of the charge that it moves.", "r²SCAN+rVV10": 180.9, "r²SCAN": 189.4, "PBEsol": 142.7, "LDA": 139.6, "HSE06": 178.4}, {"member": "Al0.67Sc0.33N", "r²SCAN+rVV10": 126.5, "r²SCAN": 137.1, "PBEsol": 87.4, "LDA": 79.1, "HSE06": 124.8}], "agreement": {"margin": 2.0, "all methods": {"on_each_member's_sign": {"agree": 4, "disagree": 0}, "on_each_pair's_order": {"agree": 6, "disagree": 0}}, "r²SCAN against r²SCAN+rVV10": {"on_each_member's_sign": {"agree": 4, "disagree": 0}, "on_each_pair's_order": {"agree": 6, "disagree": 0}, "mean_difference": 8.38, "mean_absolute_difference_as_percent_of_the_mean_size": 3.5, "mean_absolute_difference_in_changes_between_members_as_percent_of_their_mean_size": 2.0}, "PBEsol against r²SCAN+rVV10": {"on_each_member's_sign": {"agree": 4, "disagree": 0}, "on_each_pair's_order": {"agree": 6, "disagree": 0}, "mean_difference": -34.7, "mean_absolute_difference_as_percent_of_the_mean_size": 14.4, "mean_absolute_difference_in_changes_between_members_as_percent_of_their_mean_size": 4.5}, "LDA against r²SCAN+rVV10": {"on_each_member's_sign": {"agree": 4, "disagree": 0}, "on_each_pair's_order": {"agree": 6, "disagree": 0}, "mean_difference": -34.8, "mean_absolute_difference_as_percent_of_the_mean_size": 14.4, "mean_absolute_difference_in_changes_between_members_as_percent_of_their_mean_size": 11.4}, "HSE06 against r²SCAN+rVV10": {"on_each_member's_sign": {"agree": 4, "disagree": 0}, "on_each_pair's_order": {"agree": 6, "disagree": 0}, "mean_difference": -1.88, "mean_absolute_difference_as_percent_of_the_mean_size": 0.8, "mean_absolute_difference_in_changes_between_members_as_percent_of_their_mean_size": 0.9}}}, {"quantity": "the barrier on the lowest free path found, in meV per formula unit", "methods_and_checks": ["DFT, from structures that the learned potential PET-MAD proposed. Each semilocal functional has its own relaxations, and any other method is a single point on those of r²SCAN+rVV10. A barrier is its top over the starting state, so it leaves out the larger climb from any lower structure on the way. On a free path the rows of atoms needn't reverse in step, so its barrier depends on the cell's size. The main method is r²SCAN+rVV10. The other methods have only the saddle that is highest in the main one. Barriers have no measured values. The nearest checks against measurements follow, for r²SCAN+rVV10. The steepest slope of a uniform reversal's energy against its polarisation, in stress-free cells, against alloy films' coercive fields: 4.0 times as large on 9 values (mark 50%). This missed our marks. In clamped AlScN it's 6 times. Films switch by nuclei and moving walls. That slope's relative changes, against those of coercive fields: the changes are 39% off; 12 of 14 go the right way. This met our marks."], "members": [{"member": "AlN", "r²SCAN+rVV10": 82.3, "r²SCAN": 79.4, "PBEsol": 80.0, "LDA": 83.0, "HSE06": 80.2}, {"member": "GaN", "r²SCAN+rVV10": 100.3, "r²SCAN": 96.8, "PBEsol": 93.8, "LDA": 99.1, "HSE06": 95.2}, {"member": "Al0.75Sc0.25N", "note": "The free path began as the route by the layered hexagonal structure. Its own record lists a doubt. On the route by the layered hexagonal structure, in LDA, an atom ends on another site than its own, as when it fills a vacancy. That hop is part of the route's energies and of the charge that it moves.", "r²SCAN+rVV10": 66.1, "r²SCAN": 63.6, "PBEsol": 62.7, "LDA": 64.8, "HSE06": 63.0}, {"member": "Al0.67Sc0.33N", "r²SCAN+rVV10": 42.3, "r²SCAN": 42.3, "PBEsol": 36.3, "LDA": 34.6, "HSE06": 39.4}], "agreement": {"margin": 2.0, "all methods": {"on_each_member's_sign": {"agree": 4, "disagree": 0}, "on_each_pair's_order": {"agree": 6, "disagree": 0}}, "r²SCAN against r²SCAN+rVV10": {"on_each_member's_sign": {"agree": 4, "disagree": 0}, "on_each_pair's_order": {"agree": 6, "disagree": 0}, "mean_difference": -2.22, "mean_absolute_difference_as_percent_of_the_mean_size": 3.1, "mean_absolute_difference_in_changes_between_members_as_percent_of_their_mean_size": 5.7}, "PBEsol against r²SCAN+rVV10": {"on_each_member's_sign": {"agree": 4, "disagree": 0}, "on_each_pair's_order": {"agree": 6, "disagree": 0}, "mean_difference": -4.55, "mean_absolute_difference_as_percent_of_the_mean_size": 6.3, "mean_absolute_difference_in_changes_between_members_as_percent_of_their_mean_size": 8.0}, "LDA against r²SCAN+rVV10": {"on_each_member's_sign": {"agree": 4, "disagree": 0}, "on_each_pair's_order": {"agree": 6, "disagree": 0}, "mean_difference": -2.37, "mean_absolute_difference_as_percent_of_the_mean_size": 3.7, "mean_absolute_difference_in_changes_between_members_as_percent_of_their_mean_size": 13.3}, "HSE06 against r²SCAN+rVV10": {"on_each_member's_sign": {"agree": 4, "disagree": 0}, "on_each_pair's_order": {"agree": 6, "disagree": 0}, "mean_difference": -3.3, "mean_absolute_difference_as_percent_of_the_mean_size": 4.5, "mean_absolute_difference_in_changes_between_members_as_percent_of_their_mean_size": 4.8}}}, {"quantity": "the polarisation that reverses by the layered hexagonal structure, in μC/cm²", "methods_and_checks": ["DFT, from structures that the learned potential PET-MAD proposed. Each semilocal functional has its own relaxations, and any other method is a single point on those of r²SCAN+rVV10. The nearest checks against measurements follow, for r²SCAN+rVV10. The polarisation, against the remanent one of AlScN, AlBN, AlYN, AlGdN, GaScN and ZnMgO films: 7% off on 15 values (mark 10%); the changes are 37% off; 6 of 6 go the right way. This met our marks."], "members": [{"member": "AlN", "r²SCAN+rVV10": 137.0, "r²SCAN": 136.7, "PBEsol": 135.8, "LDA": 137.8}, {"member": "GaN", "r²SCAN+rVV10": 137.0, "r²SCAN": 136.3, "PBEsol": 136.5, "LDA": 139.2}, {"member": "Al0.75Sc0.25N", "note": "Its own record lists a doubt. On the route by the layered hexagonal structure, in LDA, an atom ends on another site than its own, as when it fills a vacancy. That hop is part of the route's energies and of the charge that it moves.", "r²SCAN+rVV10": 114.8, "r²SCAN": 115.0, "PBEsol": 113.5, "LDA": 114.8}, {"member": "Al0.67Sc0.33N", "r²SCAN+rVV10": 109.9, "r²SCAN": 110.6, "PBEsol": 108.2, "LDA": 108.6}], "agreement": {"margin": 0.3, "all methods": {"on_each_member's_sign": {"agree": 4, "disagree": 0}, "on_each_pair's_order": {"agree": 5, "disagree": 1}}, "r²SCAN against r²SCAN+rVV10": {"on_each_member's_sign": {"agree": 4, "disagree": 0}, "on_each_pair's_order": {"agree": 5, "disagree": 0, "too_close_to_tell": 1}, "mean_difference": -0.025, "mean_absolute_difference_as_percent_of_the_mean_size": 0.4, "mean_absolute_difference_in_changes_between_members_as_percent_of_their_mean_size": 4.5}, "PBEsol against r²SCAN+rVV10": {"on_each_member's_sign": {"agree": 4, "disagree": 0}, "on_each_pair's_order": {"agree": 5, "disagree": 0, "too_close_to_tell": 1}, "mean_difference": -1.17, "mean_absolute_difference_as_percent_of_the_mean_size": 0.9, "mean_absolute_difference_in_changes_between_members_as_percent_of_their_mean_size": 3.6}, "LDA against r²SCAN+rVV10": {"on_each_member's_sign": {"agree": 4, "disagree": 0}, "on_each_pair's_order": {"agree": 5, "disagree": 0, "too_close_to_tell": 1}, "mean_difference": 0.425, "mean_absolute_difference_as_percent_of_the_mean_size": 0.9, "mean_absolute_difference_in_changes_between_members_as_percent_of_their_mean_size": 10.9}}}]}